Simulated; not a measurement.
{"formula": "Sc8CP3Te4", "space_group": "R-3m", "property": "plasma frequency and Fermi velocity", "method": {"name": "r²SCAN", "program": "The DFT code and BoltzTraP2 26.3.1", "known_error": "In our tests on 28 metals, its plasma frequencies missed the measured ones by 13% in the median and were mostly too high, most of all in the magnets Fe and FeSn, at 1.7 and 2.6 times the measured."}, "notes": ["BoltzTraP2 interpolated the bands from 189 irreducible k-points. The sums over the Fermi surface are at 300 K, without spin–orbit coupling. The plasma frequency is Drude's, unscreened. All electrons are taken to have one mean free path λ, which isn't calculated. Correlations that make electrons heavier are left out."], "values": {"plasma_frequency_eV": 3.0, "rms_fermi_velocity_1e5_m_per_s": 4.25, "resistivity_times_mean_free_path_1e-16_ohm_m2": 24.2, "lowest_plasma_frequency_eV": 1.82, "highest_plasma_frequency_eV": 3.44, "resistivity_times_mean_free_path_along_best_axis_1e-16_ohm_m2": 18.4, "resistivity_times_mean_free_path_along_worst_axis_1e-16_ohm_m2": 63.3}, "structure": {"cell": {"a": 7.673, "c": 19.818}, "sites": [["Sc", "6c", 0, 0, 0.2648], ["Sc", "18h", 0.154, 0.846, 0.0653], ["C", "3a", 0, 0, 0], ["P", "9e", 0.5, 0, 0], ["Te", "3b", 0, 0, 0.5], ["Te", "9d", 0.5, 0, 0.5]], "relaxed_in": "r²SCAN", "starting_structure": "a calculated one from the Alexandria database"}, "ground_state": {"method": "r²SCAN", "program": "dft", "energy_above_hull_meV_per_atom": 42, "magnetic_order": "none"}, "notes_on_the_results": {"notes": ["The plasma frequency is 3.44 eV in the ab plane and 1.82 along c, with a root mean square of 3.00. On their own k-mesh, these sums have 0.40 states per eV and atom at the Fermi level.", "The resistivity times λ is 18.4 × 10⁻¹⁶ Ω m² in the ab plane and 63.3 along c, with a harmonic mean of 24.2."]}, "run_times": {"this_property": ["r²SCAN single point with band energies, 5 runs (16 atoms, 5×5×5 k-mesh): from 11 s (bands at 32 k-points) to 39 s (bands at 320 k-points) on 16 vCPUs, summing to 2.0 min.", "BoltzTraP2, band interpolation and Boltzmann transport, 3 runs (16 atoms, 4 bands): from 2 s (32 irreducible k-points) to 3 s (85 irreducible k-points) on 4 vCPUs (AMD EPYC), summing to 7 s.", "Together these used 32 vCPU-minutes."]}}